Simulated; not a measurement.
{"formula": "YB6", "space_group": "Pm-3m", "property": "sound speeds, the Debye temperature, and rough estimates of the thermal conductivity", "method": {"name": "Christoffel's equation for sound, starting from the crystal as relaxed in PBE+D3", "program": "dft", "run_in": "PBE+D3", "by_quantity": ["Debye temperature, longitudinal speed of sound, transverse speed of sound: PBE+D3, from the elastic constants"], "in_general": "The elastic constants, from strained cells in the ground state's own method, give the speeds and the Debye temperature. Cahill's model gives the conductivity of a glass, and Slack's formula a rough one for the crystal, with no scattering calculated and the anharmonicity guessed from Poisson's ratio. In our test on 51 measured crystals, with r²SCAN's elastic constants, Slack's was typically off by a factor of 2.6, either way. The ground state's own program gives the stresses. Our own scripts fit the elastic constants to them, and apply the published formulas."}, "structure": {"cell": {"a": 4.067}, "sites": [["Y", "1a", 0, 0, 0], ["B", "6f", 0.1986, 0.5, 0.5]], "relaxed_in": "PBE+D3", "starting_structure": "a calculated one from the Materials Project"}, "values": {"longitudinal_sound_speed_of_a_polycrystal_in_km/s": 8.7, "shear_sound_speed_of_a_polycrystal_in_km/s": 4.62, "Debye_mean_of_the_sound_speeds_in_km/s": 4.65, "highest_sound_speed_in_any_direction_in_km/s": 11.22, "lowest_sound_speed_in_any_direction_in_km/s": 3.01, "acoustic_impedance_of_a_polycrystal_in_MRayl": 33.0, "Debye_temperature_from_the_elastic_constants_in_K": 651, "least_lattice_thermal_conductivity_at_300_K_by_Cahill's_model_in_W/(m_K)": 1.55, "lattice_thermal_conductivity_at_300_K_by_Slack's_formula_in_W/(m_K)": null}, "notes_on_the_results": {"notes": ["Sound, from the elastic constants by the DFT code's PBE+D3: in a polycrystal 8.70 km/s lengthwise and 4.62 in shear, from a bulk modulus of 179 GPa, a shear modulus of 81.1 GPa and a density of 3.80 g/cm³. Its acoustic impedance is 33.0 MRayl.", "The three waves' speeds in km/s are 11.22, 3.01 and 3.01 along a. Over all directions they range from 3.01 to 11.22.", "Debye temperature: 651 K, from a mean speed of 4.65 km/s, which is over the single crystal's directions and weights the slowest waves most.", "Cahill's model gives 1.55 W/(m K) at 300 K for the conductivity that its lattice would have as a glass, which is roughly the least that it could have.", "In PBE+D3 it is a metal, whose electrons carry and scatter heat, so Slack's estimate is left out."]}, "run_times": {"this_calculation": ["PBE+D3 relaxation in a fixed cell for the elastic constants, 2 runs (7 atoms, 17×17×17 k-mesh, 5 steps): 14 to 16 s each on 16 vCPUs."]}}